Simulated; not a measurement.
{"formula": "HfZrPt4Zn2", "space_group": "P4/mmm", "property": "orbital make-up of the electronic states", "method": {"name": "r²SCAN, with Löwdin's projections of the states", "program": "our DFT code", "known_error": "In our tests on 61 crystals, our DFT code and VASP agreed within 0.05 eV on a centre and 1 point on a share nine times in ten, but another choice of orbitals often changes a share by 10 to 60% of itself, and typically moves a centre by 0.1 eV, or by 0.3 for an early metal's d and 0.7 for a metal's p."}, "notes": ["Our DFT code projects the states on free atoms' orbitals, made orthogonal by Löwdin's method, and our own script averages over energy, so counts and shares are approximate.", "A shell's centre is the mean energy of the middle 80% of its filled states, over all its element's atoms, and its marks are the means around their 10% and 90% points. Its count includes its share of the bonds, so a formally empty shell has one too.", "In our tests against measurement (in arXiv:1505.05245 and arXiv:2007.11150), r²SCAN put the d states of Zn and Cd 1.6 to 3.2 eV too high.", "Energies are from the Fermi level, and states are counted down to −12 eV, or −17 for Hf 5d, Zr 4d and Zn 3d. A shell may have gaps between its marks, so its centre is a mean and needn't be a level. Weight in a distant band can pull a mark far out, and the centre too.", "Densities of states are of both spins, and are converged to about 5%, except beside narrow peaks and in dips. Those at the Fermi level are averaged over about 0.1 eV, so beside a steep edge they take in its tail.", "The rest of the states lies in shells that aren't named, such as most elements' outer s, or in no orbital, as between the atoms. Most metals' empty p shells aren't projected on, so their neighbours' counts and shares take in part of that weight.", "These states are calculated without spin–orbit coupling, which would split Hf 5d and Pt 5d."], "caution": "The crystal's structure or ground state is in some doubt; see the notes after the results.", "structure": {"cell": {"a": 4.065, "c": 7.755}, "sites": [["Hf", "1a", 0, 0, 0], ["Zr", "1d", 0.5, 0.5, 0.5], ["Pt", "4i", 0, 0.5, 0.2471], ["Zn", "1b", 0, 0, 0.5], ["Zn", "1c", 0.5, 0.5, 0]], "relaxed_in": "r²SCAN", "starting_structure": "a calculated one from the Open Quantum Materials Database"}, "values": {"filled_shells": {"Hf 5d": {"electrons_per_atom": 3.2, "centre_eV": -3.89, "lower_mark_eV": -7.2, "upper_mark_eV": -0.9}, "Zr 4d": {"electrons_per_atom": 3.2, "centre_eV": -3.58, "lower_mark_eV": -6.9, "upper_mark_eV": -0.8}, "Pt 5d": {"electrons_per_atom": 9.0, "centre_eV": -4.4, "lower_mark_eV": -6.3, "upper_mark_eV": -2.7}, "Zn 3d": {"electrons_per_atom": 9.9, "centre_eV": -8.09, "lower_mark_eV": -8.3, "upper_mark_eV": -7.3}}, "states_at_the_fermi_level_per_eV_per_atom": 0.12, "mean_states_per_eV_per_atom_in_ranges_from_the_fermi_level": {"−1.5 to 0 eV": 0.27, "−0.3 to 0 eV": 0.097, "0 to 0.3 eV": 0.69, "0 to 1.5 eV": 0.6}, "shares_at_the_fermi_level_percent": {"Pt 5d": 28, "Zr 4d": 26, "Hf 5d": 14, "the rest": 31}, "states_at_the_fermi_level_per_eV_per_atom_of_its_element": {"Hf 5d": 0.14, "Zr 4d": 0.26, "Pt 5d": 0.07, "Zn 3d": 0.002}}, "ground_state": {"method": "r²SCAN", "program": "our DFT code", "energy_above_hull_meV_per_atom": 25, "magnetic_order": "none"}, "notes_on_the_results": {"notes": ["Within 1.5 eV of the Fermi level the density of states, per eV and atom and averaged over about 0.1 eV, is highest (1.28) at +0.35 eV. It stays above half of that from +0.12 to +0.58 eV. Within 1.5 eV of the Fermi level it is lowest (0.080) at −0.10 eV.", "The remaining notes are on the crystal's structure and ground state.", "The crystal's relaxation moved far from the starting structure.", "Spin–orbit coupling takes the ground state's density of states at the Fermi level from 0.12 to 0.06 per eV per atom."]}, "run_times": {"this_property": ["Our DFT code, r²SCAN single point with density of states (8 atoms, 405 k-points, 2,304-point k-mesh for the density of states): 14 s on 16 vCPUs (AMD EPYC)."]}}